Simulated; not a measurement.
{"formula": "FeAlTiO5", "space_group": "Cmc2_1", "property": "relaxed structure and formation energy", "method": {"name": "r²SCAN+U (U = 2.5 eV on Fe and 1.4 eV on Ti)", "program": "dft", "known_error": "On oxides and halides with a U in our tests, it missed measured formation enthalpies by 0.03 eV per atom and volumes by 1% on average. Its competing phases and elements may have used any of our builds. Put on one zero, their energies agreed within 0.13 meV per atom in nine of ten, but about one magnetic run in fifty ended in another state."}, "notes": ["A learned potential took the relaxation's first steps, and DFT finished it. No distortion of lower symmetry was looked for, except any that an order of spins or orbitals brings, so the crystal may be unstable against one.", "The hull is built from a list of measured and predicted phases of these elements, in the same method. Most of those were relaxed by a learned potential and then loosely by DFT, which in a few left the potential's cell as it was.", "The energies of the metals with a U, and of O₂, F₂ and Cl₂, each have a shift that is fitted to measured formation enthalpies.", "A label such as O1 counts that element's sites, in the structure's order.", "The formation energy is relative to Fe's fitted energy, fcc Al, Ti's fitted energy and O₂'s fitted energy.", "Our list of phases has no other structure of this formula, so none was compared.", "The relaxed crystal is itself among the listed phases, one from the Materials Project.", "Its gap is called direct or indirect in the zone of the magnetic cell, which is twice as large as the crystal's primitive cell and folds its bands.", "In our tests on oxides, the gap in r²SCAN with a U missed measured ones by 0.5 eV on average, and was about as often too wide as too narrow.", "r²SCAN+U can choose the wrong magnetic order, or give one to a crystal that really has none."], "values": {"formation_energy_eV_per_atom": -2.795, "energy_above_hull_meV_per_atom": 37, "band_gap_eV": 2.72, "gap_is_direct": false, "least_direct_gap_eV": 2.82, "density_g_per_cm3": 4.05, "volume_Å3_per_atom": 10.81, "magnetic_order": "antiferromagnetic", "kind_of_order_is_decided_in_this_method": true, "net_moment_μB_per_formula_unit": 0.0, "dimensions_of_bonding": 3, "is_polar": true, "nearest_neighbours_Å": {"Ti–O": 1.82, "Al–O": 1.83, "Fe–O": 1.91}, "neighbours": {"Fe": "6 O at 1.91 to 2.28 Å", "Al": "6 O at 1.83 to 2.00 Å", "Ti": "6 O at 1.82 to 2.17 Å", "O1 and O2": "1 Ti at 1.82 to 1.91 Å, 1 Al at 1.83 to 1.85 Å and 1 Fe at 1.91 to 2.04 Å", "O3": "2 Al at 1.93 Å, 1 Ti at 2.11 Å and 1 Fe at 2.11 Å", "O4": "2 Fe at 1.93 Å, 1 Al at 1.98 Å and 1 Ti at 2.17 Å", "O5": "2 Ti at 1.93 Å, 1 Al at 2.00 Å and 1 Fe at 2.28 Å"}, "shortest_distances_of_other_pairs_Å": {"Fe–Ti": 2.93, "Fe–Al": 3.03, "Al–Ti": 3.09, "Fe–Fe": 3.7, "Al–Al": 3.7, "Ti–Ti": 3.7}, "lowest_mixture_of_other_formulas": [{"formula": "TiO2", "space_group": "I4_1/amd", "share_of_atoms": 0.375, "formation_energy_eV_per_atom": -3.301, "structure_is_from": "the Materials Project"}, {"formula": "Al2O3", "space_group": "R-3c", "share_of_atoms": 0.312, "formation_energy_eV_per_atom": -3.397, "structure_is_from": "the Materials Project"}, {"formula": "Fe2O3", "space_group": "R-3c", "share_of_atoms": 0.312, "formation_energy_eV_per_atom": -1.703, "structure_is_from": "the Materials Project"}], "energy_above_that_mixture_meV_per_atom": 37}, "structure": {"cell": {"a": 3.699, "b": 9.676, "c": 9.662}, "sites": [["Fe", "4a", 0, 0.1381, 0], ["Al", "4a", 0, 0.1886, 0.3215], ["Ti", "4a", 0, 0.1321, 0.6359], ["O", "4a", 0, 0.0482, 0.1908], ["O", "4a", 0, 0.0537, 0.4549], ["O", "4a", 0, 0.2558, 0.8159], ["O", "4a", 0, 0.3039, 0.4912], ["O", "4a", 0, 0.314, 0.1575]], "relaxed_in": "r²SCAN+U (U = 2.5 eV on Fe and 1.4 eV on Ti)", "before_relaxation": {"source": "a calculated one from the Materials Project", "space_group": "Cmc2_1", "cell": {"a": 3.744, "b": 9.766, "c": 9.745}, "sites": [["Fe", "4a", 0, 0.1375, 0], ["Al", "4a", 0, 0.1902, 0.3206], ["Ti", "4a", 0, 0.132, 0.6341], ["O", "4a", 0, 0.0466, 0.1906], ["O", "4a", 0, 0.0543, 0.454], ["O", "4a", 0, 0.2538, 0.8143], ["O", "4a", 0, 0.3042, 0.4889], ["O", "4a", 0, 0.3123, 0.1546]]}}, "notes_on_the_results": {"notes": ["Through its 6 O, Fe shares edges with 3 Al and 3 Ti, and corners with 2 Fe (Fe–O–Fe 146°), 1 Al and 1 Ti. Through its 6 O, Al shares edges with 3 Fe and 3 Ti, and corners with 1 Fe, 2 Al (Al–O–Al 147°) and 1 Ti. Through its 6 O, Ti shares edges with 3 Fe and 3 Al, and corners with 1 Fe, 1 Al and 2 Ti (Ti–O–Ti 146°).", "The TiO₂ in the mixture lies 8 meV per atom below its usual form, which is in space group P4_2/mnm (COD 9001681).", "Occupations of the d shells' natural orbitals, out of 1 for each spin, with U = 2.5 eV on Fe and 1.4 eV on Ti: Fe, majority 1.00 × 2, 0.99 × 3 and minority 0.26, 0.24, 0.15, 0.08 × 2; Ti, 0.29, 0.28, 0.19, 0.16 × 2 in both spins."]}, "run_times": {"relaxation_and_ground_state": ["r²SCAN+U single point, 13 runs: from 6 s (16 atoms, 48 k-points, spin-polarised, light settings) to 50 s (32 atoms, 108 k-points, spin-polarised) on 4 vCPUs, summing to 5.2 min.", "r²SCAN+U single point, 6 runs (spin-polarised): from 9 s (32 atoms, 24 k-points, light settings) to 56 s (64 atoms, 24 k-points, light settings) on 16 vCPUs, summing to 2.4 min.", "r²SCAN+U relaxation (16 atoms, 48 k-points, spin-polarised, 6 steps): 46 s on 4 vCPUs (Intel Xeon Platinum 8259CL).", "r²SCAN+U relaxation (32 atoms, 36 k-points, spin-polarised, 7 steps): 32 s on 16 vCPUs (AMD EPYC).", "r²SCAN+U single point with band energies, 2 runs (32 atoms, 108 k-points, spin-polarised): 41 s (bands at 15 k-points) and 81 s (bands at 77 k-points) on 16 vCPUs (AMD EPYC).", "Together these used 1.7 vCPU-hours."]}}